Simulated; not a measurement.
{"formula": "Co5Si", "space_group": "C2/m", "property": "magnetocrystalline anisotropy and orbital moments", "method": {"name": "r²SCAN with spin–orbit coupling, in the projected form, by second variation, summed by tetrahedra, without the spins' canting", "program": "dft", "known_error": "On 20 ferromagnetic metals in our tests, given their measured structures and orders, it had the measured easy direction for 16 and the anisotropy constant within a factor of two for 10, but another order can reverse its sign. r²SCAN has no unique form for spins that can tilt. On 60 random magnets with small cells, in the DFT code but with smearing, older PAW data and coarser k-meshes, the spin–orbit part in its multicollinear form, which we trust less, differed from the projected form's by a median of 21%, and had the other sign for 6."}, "notes": ["The anisotropy field is 2K/M, the magnetic hardness is √(K/μ₀M²), and the bound on the energy product is for a coercivity as large as that field.", "The anisotropy is for 0 K, and includes the dipolar energy. We haven't tested the orbital moments against measurements.", "An element's sites are numbered as they come in the structure.", "The remaining notes are on the crystal's structure and ground state.", "r²SCAN puts the magnetic metals Cr, Fe and Co too low in energy beside many of their compounds, so one that has been made can seem unstable, most of all where that element is among its competing phases.", "r²SCAN can give a metal moments that are too large, or that the real one lacks, and can choose the wrong order."], "values": {"anisotropy_constant_MJ_per_m3": 0.49, "anisotropy_energy_meV_per_magnetic_atom": 0.04, "easy_axis": "[1 0 −4]", "hard_axis": "[101]", "direction_is_clear_of_the_k_point_error": true, "anisotropy_field_T": 0.82, "magnetic_hardness_parameter": 0.52, "bound_on_the_energy_product_kJ_per_m3": 454, "spin_magnetisation_T": 1.51, "orbital_moments_μB": {"spins along [1 0 −4]": {"Co3": 0.064, "Co2": 0.057, "Co1": 0.066, "Si": -0.002}, "spins along b": {"Co3": 0.058, "Co2": 0.06, "Co1": 0.068, "Si": -0.003}}}, "structure": {"cell": {"a": 8.799, "b": 2.8, "c": 5.546, "beta": 108.41}, "sites": [["Co", "2a", 0, 0, 0], ["Co", "4i", 0.3378, 0, 0.1746], ["Co", "4i", 0.3382, 0, 0.6644], ["Si", "2c", 0, 0, 0.5]], "relaxed_in": "r²SCAN", "starting_structure": "a calculated one from the Alexandria database"}, "ground_state": {"method": "r²SCAN", "program": "dft", "energy_above_hull_meV_per_atom": 39, "magnetic_order": "ferromagnetic"}, "notes_on_the_results": {"notes": ["Spin–orbit coupling is added to the collinear state by second variation. In r²SCAN the spin moments within atomic spheres are Co3 1.72, Co2 1.71, Co1 2.12, Si −0.05 μB.", "The easiest direction is [1 0 −4]. Spins along b cost 0.040 meV per magnetic atom more, and along [101], the hardest, 0.056. The barrier between the first two is K = 0.49 MJ/m³, to within about 0.03 from the k-points and how they are summed.", "In meV per magnetic atom, the energy along b less that along [1 0 −4] is made of +0.041 from spin–orbit coupling in second variation with smearing, +0.004 from removing the smearing and −0.005 from the dipolar fields between the atoms (without a sample's shape). Half the change in each element's spin–orbit energy is Co +0.041, Si +0.000. That splits what two elements cause together equally between them, and would add up to the first part if second order were exact.", "Orbital moments are means over a site's atoms, projected on orthogonalised (Löwdin) atomic orbitals, in second variation, and positive where parallel to the atom's spin.", "The dipolar part is summed over the spin density of the run without spin–orbit coupling. It leaves out each atom's field on itself, taking an atom to be all the points that lie nearest to it.", "In its projected form, r²SCAN sees the spin density only along the direction that is being tested, so a tilt of the spins away from that direction has no exchange field. Symmetry lets the spins cant when they lie along some of these directions. The projected form leaves out the energy of that canting, which can exceed the whole anisotropy, and reverse its sign.", "The finest k-mesh has 4,800 points. The directions' energies are summed on it by tetrahedra, which have no smearing but converge more slowly with the k-mesh. The density, the spin and orbital moments and the elements' shares have a Gaussian smearing of 0.1 eV. The PAW data and the cutoff, of 561 eV, are the defaults of the DFT code.", "The remaining notes are on the crystal's structure and ground state.", "The crystal's relaxation began in space group Cm with 6 atoms in the primitive cell, and ended within 0.03 Å of the higher symmetry of space group C2/m."]}, "run_times": {"this_property": ["r²SCAN single point (6 atoms, 600 k-points, spin-polarised): 59 s on 4 vCPUs (Intel Xeon).", "NumPy and SciPy, dipolar sum over the spin density: 6 s on 4 vCPUs (Intel Xeon).", "r²SCAN single point with force-theorem magnetic anisotropy, continued from the converged state (6 atoms, 600 k-points, 4,800-point k-mesh for the non-self-consistent bands, spin-polarised): 9.8 min on 4 vCPUs (Intel Xeon).", "Together these used 43 vCPU-minutes."]}}